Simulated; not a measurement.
{"formula": "HfS2", "space_group": "P-3m1", "property": "point defect", "of": {"defect": "Cl on S's site"}, "method": {"name": "HSE06 supercell at one k-point, with the atoms relaxed from where r²SCAN+rVV10 left them after a search in PBEsol, and corrected for its size, with r²SCAN+rVV10's changes of energy in a larger supercell of 108 atoms", "program": "VASP 6.6.1, with our DFT code for the band gap and the permittivities, and pydefect 0.10.1 for the correction", "known_error": "Twenty donors' levels were 0.13 eV from measured ones on average, but the eight deeper than 0.1 eV were 0.3 off and the worst 1.2; those tests had no larger supercell and no relaxation in the hybrid."}, "notes": ["Charges from +1 to −1 were calculated, in a supercell of 54 atoms whose images lie 10.9 Å apart. There, at one mean-value k-point, away from Γ, VASP relaxed eight defect structures with PBEsol, and then, with r²SCAN+rVV10, the best at each charge that the defect held. A relaxation stops, often at its first step in the second functional, once it is predicted to gain under 4 meV more in the first or 8 meV in the second, and that gain is counted. One that runs out of steps may have up to 50 meV left. The size correction (after Kumagai and Oba) uses a static permittivity of 5 to 36 by axis.", "Only the nearest neighbours are listed, so longer bonds may be left out.", "The remaining notes are on the crystal's structure and ground state.", "The gap in r²SCAN+rVV10 is typically 20 to 30% too narrow, by our tests."], "caution": "Some of these results are doubtful; see the notes after them.", "values": {"host_band_gap_eV": 1.88, "stable_charges": [1, 0], "transition_levels": [{"charges": "+1/0", "above_valence_band_eV": null, "below_conduction_band_eV": null}]}, "structure": {"cell": {"a": 3.63, "c": 5.88}, "sites": [["Hf", "1a", 0, 0, 0], ["S", "2d", "1/3", "2/3", 0.2445]], "relaxed_in": "r²SCAN+rVV10", "starting_structure": "a calculated one from the Materials Project"}, "ground_state": {"method": "r²SCAN+rVV10", "program": "our DFT code", "energy_above_hull_meV_per_atom": 0, "magnetic_order": "none"}, "notes_on_the_results": {"notes": ["VASP then relaxed the perfect cell and two of the defect's structures in HSE06, on the same lattice but without dispersion forces. The perfect cell's atoms moved by up to 0.01 Å, which gained 0.01 eV, and the defect's structures were given the same moves beforehand. The valence-band top is the perfect cell's highest level, moved by r²SCAN's step from its k-point to the true top. The gap of 1.88 eV is HSE06's by our DFT code on r²SCAN's structure, plus the 0.02 eV by which relaxing widened it at the cell's k-point. These values leave out spin–orbit coupling, which hardly changes the ground state's gap.", "A carrier is widely spread in the hybrid. In so small a cell its exchange with itself and the size correction then make its level too deep, so that isn't settled.", "With r²SCAN+rVV10, VASP also relaxed the states that are stable or nearly so in a larger supercell, of 108 atoms whose images lie 13.9 Å apart, and corrected them likewise. That changed their energies by −0.07 eV at +1 and −0.09 eV at 0. HSE06 wasn't run in that cell, and its energies at those charges are given the same changes.", "As the Fermi level rises through the gap, the defect's charge goes from +1 to 0. (+1/0) isn't settled, and came out 1.73 eV above the valence-band top and 0.15 eV below the conduction-band bottom. No negative state was found to be stable in the gap.", "Counting from the valence-band top, the study from r²SCAN+rVV10's energies, in HSE06's gap of 1.86 eV on r²SCAN's structure, has (+1/0) shallow, about 0.024 eV from the conduction-band bottom by a hydrogen-like model.", "At a charge of +1, it has 3 Hf at 2.68 Å, where S had 3 Hf at 2.54 Å. At a charge of 0, with one unpaired electron and 85% of the atoms' spin on eight Hf, it has 3 Hf at 2.68 Å, where S had 3 Hf at 2.54 Å.", "The defect's own relaxation in HSE06 gained 0.00 eV at +1 and 0.01 eV at 0. At a charge of 0 a carrier has a wide orbital, which in so small a cell gains up to 0.11 eV too much by exchange with itself, so it may be bound that much less.", "The following capture's numbers are only for information, and aren't settled, since its level isn't. At a charge of 0 the defect can capture a hole from the valence-band top, which frees 1.73 eV. The atoms then move, by 0.7 amu^½ Å in mass-weighted distance, and give 0.19 eV to phonons, so the emission peaks at 1.53 eV. Of that relaxation, 0.17 eV is the correction for the cell's size, mostly for the ions' polarisation beyond it. The motion and its forces are only those within the cell. They relax too little within the cell for the phonons' energy to be told from noise, but by a classical estimate the band is 0.23 eV wide at half its height at 300 K. As it came, that energy is 33 meV, for a Huang–Rhys factor of 5.9, which is only for information. The two states' parabolas cross 3.1 eV up, which is the classical barrier to capture without light. Any error in HSE06's gap passes into these energies.", "The remaining notes are on the crystal's structure and ground state.", "Only estimates put some other structures of this formula higher, so one may still be lower. They rest on stored DFT results in our DFT code's r²SCAN, shifted by a fit to the scale of our DFT code's r²SCAN+rVV10. Only the shift depends on structures that a learned potential relaxed."]}, "run_times": {"this_property": ["Our DFT code, r²SCAN single point, 2 runs (3 atoms): 3 s (196 k-points) and 5 s (700 k-points) on 4 vCPUs (AMD EPYC).", "Our DFT code, r²SCAN single point with band energies, 3 runs (3 atoms): from 4 s (320 k-points, bands at 4 k-points) to 6 s (196 k-points, bands at 119 k-points) on 4 vCPUs (AMD EPYC), summing to 15 s.", "Our DFT code, HSE06 single point with band energies (3 atoms, 288 k-points, bands at 4 k-points): 27 s on 16 vCPUs (AMD EPYC).", "Our DFT code, r²SCAN DFPT Γ-point phonons, permittivity and Born charges with their ground state (3 atoms, 288 k-points, 288-point k-mesh for the density and further k-points of its own for the field's response): 22 s on 4 vCPUs (AMD EPYC).", "pydefect, finite-size charge corrections, 12 runs: 2 to 3 s each on 4 vCPUs (AMD EPYC), summing to 31 s.", "Its runs, timed or not, include those on the perfect crystal, and the semilocal search for the defect's structures."]}}